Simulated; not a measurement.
{"formula": "Ba3P14", "space_group": "P2_1/c", "property": "Seebeck coefficient against doping and temperature", "of": {"carriers": "holes"}, "method": {"name": "Boltzmann equation at a constant relaxation time, on HSE06's bands with spin–orbit coupling, as our own script fitted them to its levels and r²SCAN's", "program": "The DFT code and BoltzTraP2 26.3.1", "known_error": "In our only tests with gaps over 1 eV in r²SCAN, on three oxides and TiCoSb, whose gaps reach 2.2 eV, it fell short of all 14 measured coefficients, typically by a third. Our checks add no k-points between the lines that a note describes, so a value can occasionally be off by several times what they show, above all where many bands cross near an edge, as in a supercell."}, "notes": ["Each mass is that of one parabolic band with as many holes and the same conductivity or Seebeck coefficient.", "The values without an axis are for grains of all orientations side by side. In so low a symmetry the axes are the conductivity's principal ones, which are found anew at each doping and temperature.", "While one sign of carrier conducts, the coefficient depends on how the relaxation time changes with energy, and not on its length. The second set of values has scattering in proportion to the density of states, which in doped crystals missed measurements by more, nearly always falling short, and sometimes had the wrong sign.", "The highest power factor is sought among the dopings of 10¹⁷ to 10²¹ per cm³ that give the coefficient the carriers' own sign, and leave the Fermi level within 0.5 eV of the gap.", "Doping only moves the Fermi level in the static crystal's bands, which is crude at 10²¹ per cm³. Phonon drag and polarons are left out, and whether the crystal can be so doped or so heated isn't calculated.", "The remaining notes are on the crystal's structure and ground state.", "The gap in r²SCAN is typically 20 to 30% too narrow, by our tests."], "structure": {"cell": {"a": 6.563, "b": 13.136, "c": 12.097, "beta": 122.28}, "sites": [["Ba", "2a", 0, 0, 0], ["Ba", "4e", 0.1783, 0.1518, 0.3841], ["P", "4e", 0.0534, 0.1512, 0.6494], ["P", "4e", 0.263, 0.2247, 0.1431], ["P", "4e", 0.2807, 0.011, 0.686], ["P", "4e", 0.296, 0.0864, 0.8557], ["P", "4e", 0.3732, 0.7141, 0.7258], ["P", "4e", 0.3884, 0.6815, 0.5525], ["P", "4e", 0.4083, 0.5632, 0.8142]], "relaxed_in": "r²SCAN", "starting_structure": "a measured one from the Crystallography Open Database"}, "values": {"net_doping_per_cm3": [1e+18, 1e+19, 1e+20, 1e+21], "seebeck_coefficient_microvolt_per_K": {"300 K": [613, 416, 229, 81], "600 K": [713, 514, 318, 134], "900 K": [760, 561, 364, 172]}, "seebeck_coefficient_with_scattering_by_density_of_states_microvolt_per_K": {"300 K": [529, 331, 144, 27], "600 K": [642, 444, 249, 82], "900 K": [706, 507, 311, 129]}, "seebeck_coefficient_by_axis_microvolt_per_K": {"best conducting": {"300 K": [598, 401, 214, 66], "600 K": [695, 497, 301, 118], "900 K": [743, 545, 347, 158]}, "second": {"300 K": [619, 422, 231, 71], "600 K": [714, 516, 319, 135], "900 K": [762, 564, 366, 173]}, "third": {"300 K": [663, 466, 282, null], "600 K": [null, null, null, null], "900 K": [null, null, null, null]}}, "conductivity_over_relaxation_time_1e18_per_ohm_m_s": {"300 K": [0.014, 0.14, 1.3, 7.9], "600 K": [0.0079, 0.078, 0.76, 5.8], "900 K": [0.0056, 0.056, 0.55, 4.6]}, "conductivity_over_relaxation_time_by_axis_1e18_per_ohm_m_s": {"best conducting": {"300 K": [0.024, 0.23, 2.1, 11], "600 K": [0.012, 0.12, 1.1, 7.9], "900 K": [0.0076, 0.076, 0.74, 6.0]}, "second": {"300 K": [0.013, 0.12, 1.2, 6.9], "600 K": [0.0071, 0.071, 0.69, 5.2], "900 K": [0.0051, 0.051, 0.5, 4.2]}, "third": {"300 K": [0.0059, 0.058, 0.56, null], "600 K": [null, null, null, null], "900 K": [null, null, null, null]}}, "fermi_level_below_the_valence_band_top_eV": {"300 K": [-0.12, -0.06, 0.0, 0.09], "600 K": [-0.32, -0.2, -0.08, 0.06], "900 K": [-0.54, -0.36, -0.18, 0.02]}, "conductivity_mass_in_electron_masses": {"300 K": [2.0, 2.0, 2.2, 3.6], "600 K": [3.6, 3.6, 3.7, 4.8], "900 K": [5.1, 5.1, 5.2, 6.1]}, "seebeck_mass_in_electron_masses": {"300 K": [2.5, 2.5, 2.7, 2.8], "600 K": [2.7, 2.7, 2.7, 2.6], "900 K": [2.6, 2.6, 2.6, 2.5]}, "highest_power_factor_over_relaxation_time_1e10_W_per_m_K2_s": {"300 K": 7.7, "600 K": 12, "900 K": 14}, "doping_at_that_power_factor_per_cm3": {"300 K": 3e+20, "600 K": 5e+20, "900 K": 8e+20}, "seebeck_coefficient_at_that_power_factor_microvolt_per_K": {"300 K": 158, "600 K": 184, "900 K": 187}, "gap_of_these_bands_eV": 2.44}, "ground_state": {"method": "r²SCAN", "program": "dft", "energy_above_hull_meV_per_atom": 0, "magnetic_order": "none"}, "notes_on_the_results": {"notes": ["The bands are r²SCAN's, corrected by a fit to HSE06's own levels at 33 k-points. Near the edges the fit misses a point that is left out of it by about 5 meV, on average.", "The bands have a gap of 2.44 eV, against a gap of 2.00 eV in r²SCAN with spin–orbit coupling.", "The sums count the calculated bands' states within 1.2 eV of the band edges, with BoltzTraP2's limit on the Fermi function's argument (fd._FD_XMAX) set to 60. For the second set, our script finds the mean squared velocity at each energy in bins of 0.005 meV, on up to eight randomly shifted k-meshes.", "BoltzTraP2 interpolated the bands from 315 k-points that symmetry leaves distinct, and misses further points near the edges by about 5 meV. The crystal's lattice planes lie up to 13.1 Å apart, so each k-point near a band edge was put on a line of 12 across the zone, at right angles to those planes. As a check, the sums were repeated with lines of half as many, and with a Fourier series that is smoother from one line to the next, each time with other random shifts. That changes the given tables of Seebeck coefficients and conductivities by 5% or less, with a coefficient's size taken as at least 86 μV/K and at most 500. Any that it changes by over 5%, or doesn't give, is null, as is an axis's coefficient wherever its conductivity is. So is any mass or power factor that rests on one, or itself changes by over 10%, or whose best doping isn't settled."]}, "run_times": {"this_property": ["r²SCAN+SOC single point with band energies, 6 runs (34 atoms, 12 k-points): from 22 s (bands at 3 k-points) to 2.0 min (bands at 51 k-points) on 16 vCPUs (AMD EPYC), summing to 7.0 min.", "Gaussian-process model of a hybrid's correction to the bands, 3 runs: 1 to 2 s each on 4 vCPUs (Intel Xeon), summing to 4 s.", "HSE06+SOC single point with band energies, 3 runs (34 atoms, 4 k-points, light settings): from 2.3 min to 3.3 min (both of those: bands at 9 k-points) on 32 vCPUs (AMD EPYC), summing to 8.9 min.", "r²SCAN+SOC single point with band energies, 3 runs (34 atoms, 12 k-points): from 1.9 min (bands at 56 k-points) to 6.2 min (bands at 57 k-points) on 16 vCPUs (Intel Xeon), summing to 12 min.", "BoltzTraP2, band interpolation and Boltzmann transport, 3 runs (34 atoms, 32 bands): from 27 s (315 irreducible k-points) to 29 s (252 irreducible k-points) on 4 vCPUs (Intel Xeon), summing to 84 s.", "Together these used 9.9 vCPU-hours."]}}